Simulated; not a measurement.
{"formula": "CrSe2", "space_group": "R3m", "property": "relaxed structure and formation energy", "method": {"name": "r²SCAN+rVV10", "program": "dft", "known_error": "On layered crystals in our tests, it missed measured formation enthalpies by 0.08 eV per atom and volumes by 1.9% on average. Its competing phases and elements may have used any of our builds. Put on one zero, their energies agreed within 0.13 meV per atom in nine of ten, but about one magnetic run in fifty ended in another state."}, "notes": ["The hull is built from a list of measured and predicted phases of these elements, in the same method. Most of those were relaxed by a learned potential and then loosely by DFT, which in a few left the potential's cell as it was.", "In our tests the cohesive energies of 22 transition metals missed by 0.4 eV per atom on average, and a compound carries its elements' errors in proportion.", "A label such as Se1 counts that element's sites, in the structure's order.", "The formation energy is relative to antiferromagnetic bcc Cr and trigonal Se.", "Its gap is called direct or indirect in the zone of the magnetic cell, which is 4 times as large as the crystal's primitive cell and folds its bands.", "Without a U, the gap in r²SCAN+rVV10 of a compound with moments on an open d shell can be several times too narrow.", "r²SCAN+rVV10 can choose the wrong magnetic order, or give one to a crystal that really has none."], "caution": "Some of these results are doubtful; see the notes after them.", "values": {"formation_energy_eV_per_atom": -0.544, "energy_above_hull_meV_per_atom": 151, "cohesive_energy_eV_per_atom": 3.59, "band_gap_eV": 0.34, "gap_is_direct": false, "least_direct_gap_eV": 0.58, "density_g_per_cm3": 5.75, "volume_Å3_per_atom": 20.2, "magnetic_order": "antiferromagnetic", "kind_of_order_is_decided_in_this_method": false, "net_moment_μB_per_formula_unit": 0.0, "dimensions_of_bonding": 2, "is_polar": true, "nearest_neighbours_Å": {"Cr–Se": 2.47}, "neighbours": {"Cr": "6 Se at 2.47 Å [CrSe₆ trigonal prism]", "Se1": "3 Cr at 2.47 Å", "Se2": "3 Cr at 2.47 Å"}, "shortest_distances_of_other_pairs_Å": {"Cr–Cr": 3.3}, "lowest_mixture_of_other_formulas": [{"formula": "Cr2Se3", "space_group": "R-3", "share_of_atoms": 0.833, "formation_energy_eV_per_atom": -0.834, "structure_is_from": "the Materials Project"}, {"formula": "Se", "share_of_atoms": 0.167}], "energy_above_that_mixture_meV_per_atom": 151}, "measured": ["Measured on CrSe2 (1H (trigonal prismatic) monolayer, P63/mmc): band gap 0.75 eV (monolayer, film, nanostructure, scanning tunneling spectroscopy)."], "structure": {"cell": {"a": 3.302, "c": 19.253}, "sites": [["Cr", "3a", 0, 0, 0], ["Se", "3a", 0, 0, 0.252], ["Se", "3a", 0, 0, 0.4148]], "relaxed_in": "r²SCAN+rVV10", "before_relaxation": {"source": "a guess, made by putting other elements into another crystal's structure, and relaxing or resizing it with learned potentials", "space_group": "R3m", "cell": {"a": 3.28, "c": 19.881}, "sites": [["Cr", "3a", 0, 0, 0], ["Se", "3a", 0, 0, 0.2563], ["Se", "3a", 0, 0, 0.4105]]}}, "notes_on_the_results": {"notes": ["DFT reaches this structure both by itself and after a learned potential has taken the relaxation's first steps. No distortion of lower symmetry was looked for, except any that an order of spins or orbitals brings, so the crystal may be unstable against one.", "Through its 6 Se, Cr shares edges with 6 Cr.", "The strongest bonds, judged by their lengths, form layers, and the shortest contact between those is Se–Se at 3.80 Å.", "Another structure of this formula, one from the Materials Project in space group P-3m1, lies 107 meV per atom below the crystal. That structure has a formation energy of −0.652 eV per atom and 20.2 Å³ per atom, and is listed with 3 atoms in its primitive cell. On its own mesh of k-points, that structure's gap is zero in r²SCAN+rVV10 (a full calculation may find another magnetic order, and a gap that differs by about 1 eV).", "The relaxed crystal is itself among the listed phases, one built by analogy with a form of MoSe₂.", "The magnetic order is undecided, since the states that were compared may fill their orbitals differently.", "In its magnetic order, a distortion strains the crystal by up to 0.8% and shifts atoms by up to 0.01 Å, which is averaged out in the structure that is given."]}, "run_times": {"relaxation_and_ground_state": ["The learned potential PET-OMat, first guess at the structure, which DFT may not use (3 atoms): 11 s on 4 vCPUs (AMD EPYC).", "r²SCAN+rVV10 single point, 11 runs: from 7 s (3 atoms, 196 k-points, spin-polarised) to 19 s (3 atoms, 1,600 k-points, spin-polarised, light settings) on 4 vCPUs (AMD EPYC), summing to 2.2 min.", "r²SCAN+rVV10 single point, 11 runs (spin-polarised, light settings): from 8 s (6 atoms, 432 k-points) to 63 s (12 atoms, 400 k-points) on 16 vCPUs (AMD EPYC), summing to 4.2 min.", "r²SCAN+rVV10 relaxation, 10 runs (spin-polarised): from 9 s (3 atoms, 722 k-points, 2 steps) to 67 s (6 atoms, 756 k-points, 9 steps) on 16 vCPUs (AMD EPYC), summing to 4.8 min.", "r²SCAN+rVV10 relaxation, 4 runs (3 atoms): from 7 s (256 k-points, spin-polarised, 2 steps) to 20 s (722 k-points, 7 steps) on 4 vCPUs (AMD EPYC), summing to 49 s.", "r²SCAN+rVV10 single point with band energies, 4 runs (12 atoms, 168 k-points, spin-polarised): from 20 s (bands at 15 k-points) to 57 s (bands at 276 k-points) on 16 vCPUs (AMD EPYC), summing to 2.2 min.", "Together these used 3.2 vCPU-hours."]}}